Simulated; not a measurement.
{"formula": "Cu2CdGeSe2S2", "space_group": "Fmm2", "property": "orbital make-up of the electronic states", "method": {"name": "r²SCAN, with Löwdin's projections of the states", "program": "our DFT code", "known_error": "In our tests on 61 crystals, our DFT code and VASP agreed within 0.05 eV on a centre and 1 point on a share nine times in ten, but another choice of orbitals often changes a share by 10 to 60% of itself, and typically moves a centre by 0.1 eV, or by 0.3 for an early metal's d and 0.7 for a metal's p."}, "notes": ["Our DFT code projects the states on free atoms' orbitals, made orthogonal by Löwdin's method, and our own script averages over energy, so counts and shares are approximate.", "A shell's centre is the mean energy of the middle 80% of its filled states, over all its element's atoms, and its marks are the means around their 10% and 90% points. Its count includes its share of the bonds, so a formally empty shell has one too.", "In our tests against measurement (in arXiv:1505.05245 and arXiv:2007.11150), r²SCAN put the d states of Zn and Cd 1.6 to 3.2 eV too high.", "Energies are from the valence-band top, and states are counted down to −12 eV, or −17 for Cd 4d, Ge 4s, Ge 4p, Se 4p and S 3p. A shell may have gaps between its marks, so its centre is a mean and needn't be a level. Weight in a distant band can pull a mark far out, and the centre too.", "The shares of the highest filled and the lowest empty state are means over any states that are degenerate with them. Those within 0.3 eV can differ, since a flatter band nearby can outweigh that state.", "These states are calculated without spin–orbit coupling, which would split Se 4p.", "The remaining notes are on the crystal's structure and ground state.", "r²SCAN puts Cu's and Ag's filled d levels too high, so such a compound's gap is typically 0.6 to 1.1 eV too narrow, and can close."], "caution": "Some of these results are doubtful; see the notes after them.", "values": {"filled_shells": {"Cu 3d": {"electrons_per_atom": 9.8, "centre_eV": -1.86, "lower_mark_eV": -3.7, "upper_mark_eV": -0.8}, "Cd 4d": {"electrons_per_atom": 10.0, "centre_eV": -8.98, "lower_mark_eV": -9.3, "upper_mark_eV": -8.5}, "Ge 4s": {"electrons_per_atom": 1.3, "centre_eV": -10.47, "lower_mark_eV": -15.0, "upper_mark_eV": -5.6}, "Ge 4p": {"electrons_per_atom": 2.2, "centre_eV": null, "lower_mark_eV": null, "upper_mark_eV": -2.3}, "Se 4p": {"electrons_per_atom": 4.8, "centre_eV": -3.58, "lower_mark_eV": -6.3, "upper_mark_eV": -0.8}, "S 3p": {"electrons_per_atom": 4.8, "centre_eV": -4.13, "lower_mark_eV": -6.6, "upper_mark_eV": -1.1}}, "shares_within_0.3_eV_of_the_valence_band_top_percent": {"Cu 3d": 47, "Se 4p": 30, "S 3p": 19, "Ge 4p": 1, "the rest": 3}, "shares_within_0.3_eV_of_the_conduction_band_bottom_percent": {"Se 4p": 19, "Ge 4s": 15, "S 3p": 10, "Cu 3d": 8, "the rest": 47}, "shares_of_the_highest_filled_state_percent": {"Cu 3d": 43, "Se 4p": 41, "S 3p": 13, "Ge 4p": 1, "the rest": 1}, "shares_of_the_lowest_empty_state_percent": {"Se 4p": 18, "Ge 4s": 15, "Cu 3d": 7, "S 3p": 4, "the rest": 56}}, "structure": {"cell": {"a": 7.944, "b": 7.976, "c": 10.792}, "sites": [["Cu", "8b", 0.25, 0.25, 0], ["Cd", "4a", 0, 0, 0.228], ["Ge", "4a", 0, 0, 0.7329], ["Se", "8c", 0, 0.2324, 0.8714], ["S", "8d", 0.2248, 0, 0.6024]], "relaxed_in": "r²SCAN", "starting_structure": "a calculated one from the Open Quantum Materials Database"}, "ground_state": {"method": "r²SCAN", "program": "our DFT code", "energy_above_hull_meV_per_atom": 16, "magnetic_order": "none"}, "notes_on_the_results": {"notes": ["Part of Ge 4p lies far down, among the s bands, which pull its lower mark down to −14.0 eV, and can pull its centre too, which comes out at −6.75 eV, so neither is given as a value.", "At the conduction-band bottom the band is so light that few k-points lie near it, so the shares within 0.3 eV of it may be off by 10 points.", "The rest of the states lies in shells that aren't named, such as most elements' outer s, or in no orbital, as between the atoms. At the conduction-band bottom it is so large that the named shells are a poor description. Most metals' empty p shells aren't projected on, so their neighbours' counts and shares take in part of that weight."]}, "run_times": {"this_property": ["Our DFT code, r²SCAN single point with density of states (8 atoms, 6×6×6 k-mesh, 11×11×11 k-mesh for the density of states): 21 s on 16 vCPUs (AMD EPYC)."]}}